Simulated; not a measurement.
{"step": "CH3CH2CH2* → CH3CH2CH* + H*", "face": "η₂-CuAl(001)", "about": "Part of a network of reactions for the thermal atomic layer deposition of CuAl on itself. The slab was cut from the crystal at rev-vdW-DF2's lattice (a = 12.064, b = 4.085, c = 6.914 Å), and is 11.3 Å thick, with its lowest 70% of atoms held and Al and Cu outermost. That cell is monoclinic, with β = 124.9°. In rev-vdW-DF2 it had the lowest surface energy of 43 endings of 6 low-index faces that aren't polar, each in its smallest cell, at chemical potentials midway between those of the film's equilibria with its two neighbouring solids. In rev-vdW-DF2's tests of this slab with Cl, CO and an adatom, a finer k-mesh than the energies' moved an energy of adsorption by up to 0.02 eV (1.6%), a wider cell (where the site was the same) by 0.01 eV (1.1%), and more held layers by 0.05 eV (3.6%), where the percentages are of those energies' mean size. The film is taken to be this form of the crystal, though it may grow in another, or be amorphous.", "method": "Plane-wave PAW DFT in our DFT code. rev-vdW-DF2 made the structures and vibrations, from starts that learned potentials proposed, and r²SCAN+rVV10, optB88-vdW and RPBE are single points on those structures. optB88-vdW is close kin to rev-vdW-DF2, so their agreement shows little, and RPBE has no dispersion, so it binds large fragments too weakly. A star marks what is adsorbed. Each fragment is alone in its cell on a clean face, where a film that grows is crowded and rough. Energies are electronic, with no zero-point energy unless they say so. The slab is Al60Cu55, with its lowest 80 atoms held, in a cell of 1.23 nm² by 30 Å, with a dipole correction. Its k-mesh is 2×2 shifted for structures and 3×3 shifted for energies, which are extrapolated from a Gaussian smearing of 0.2 eV. Each energy had a search for lower electronic states. rev-vdW-DF2's also tested for a magnet, and the other methods have spin only where it found one. Wavenumbers are with the slab held still, so by the reduced mass the stretch of a bond to one of its atoms is too low, by up to about half where that atom is much the lighter. Reactants and products are each at their lowest found, and apart, from runs that aren't among those timed here. Atoms count as bonded within 1.22 times the sum of their covalent radii plus 0.1 Å, and hollows of different stacking aren't told apart.", "search": "The learned potential PET-MAD began 18 scans and 40 guesses with the bonds half made, and refined the lowest, which it also tried at 24 other places. Another learned potential climbed from 32 copies of the lowest tops. DFT tried 4 of the lowest paths, and a lower one may exist. Moves between sites and conformers are taken to be faster than the step. One calculator jumped between all these structures, which is the likely cause of any warning on its trajectory's energy.", "known_errors": ["Against 15 barriers of small molecules on Ru, Rh, Ir and NiAl, derived from measurements (three are those of functionals that match molecular beams, one of them RPBE), the mean absolute error was 0.41 eV (46% of the mean size) in rev-vdW-DF2, 0.50 (55%) in r²SCAN+rVV10, 0.35 (39%) in optB88-vdW and 0.16 (18%) in RPBE. On average rev-vdW-DF2 put the 7 from the gas 0.56 eV (77%) too low, the 5 splittings on the surface 0.29 eV (31%) too low and the 3 recombinations 0.28 eV (22%) too high. In rev-vdW-DF2, 29 differences between them of over 0.2 eV (0.87 on average) were 58% off, and 86% had the right sign. So rev-vdW-DF2 missed our pass mark (0.2 eV and 25%, with differences under 50% off and 85% right in sign). RPBE met it. Trends between faces are barely tested. No measured case had a halogen, a precursor or a large ligand, or was on Mo or a silicide.", "A random 162 steps were searched again on PET-MAD alone, about three times as hard and from another seed. In rev-vdW-DF2 its top was over 0.1 eV lower (about 14% of a typical barrier) in 24, and that much higher in 11. Only 10 of the lower ones were converged saddles that lead to the products, and those were at most 0.5 eV lower.", "As a test of the program alone, VASP made r²SCAN+rVV10 single points on the same structures for 1099 steps of smaller fragments without spin. Its barriers differed from our DFT code's by a mean 0.004 eV (0.6% of their mean size), and by at most 0.03."], "outcome": "The top is a saddle that was converged on DFT's forces, with a negative curvature along its mode. DFT relaxations from its two sides gave the structures before and after it. Those could stop at 0.05 eV/Å, so either may be a shelf and no true minimum.", "top_above_the_reactants_eV": {"rev-vdW-DF2": 1.82, "r²SCAN+rVV10": 1.84, "optB88-vdW": 1.89, "RPBE": 1.93, "range": "0.11 eV, 6% of their mean size (0.07 eV without RPBE)"}, "reaction_energy_eV": {"rev-vdW-DF2": 0.52, "r²SCAN+rVV10": 0.71, "optB88-vdW": 0.42, "RPBE": 0.65, "range": "0.29 eV, 50% of their mean size (0.29 eV without RPBE)", "signs": "agree"}, "rates": {"about": "By transition-state theory, at kT/h over the highest in free energy of the top and the two sides, with no tunnelling, diffusion or count of equivalent paths. Where two fragments meet, a constant is per site, and is to be multiplied by both coverages. The adsorbate's atoms vibrate harmonically on a rigid slab, with imaginary modes and those under 50 cm⁻¹ raised to that, which understates the entropy of what is loosely bound.", "°C": [200, 300, 400], "forward": {"rev-vdW-DF2_zero_point_change_to_the_top_eV": -0.16, "rev-vdW-DF2_prefactor_over_the_top_at_300_°C_per_s": "4.1e+12", "log10_rate_constant_per_s": {"rev-vdW-DF2": [-5.2, -2.0, 0.2], "r²SCAN+rVV10": [-5.4, -2.2, 0.0], "optB88-vdW": [-5.9, -2.6, -0.3], "RPBE": [-6.3, -3.0, -0.6], "range": [1.1, 1.0, 0.8], "range_without_RPBE": [0.7, 0.6, 0.5]}}, "backward": {"rev-vdW-DF2_zero_point_change_to_the_top_eV": -0.03, "rev-vdW-DF2_prefactor_over_the_top_at_300_°C_per_s": "1.1e+13", "log10_rate_constant_per_s": {"rev-vdW-DF2": [-0.6, 1.8, 3.5], "r²SCAN+rVV10": [1.2, 3.3, 4.7], "optB88-vdW": [-2.4, 0.4, 2.3], "RPBE": [-0.3, 2.0, 3.7], "range": [3.6, 2.9, 2.4], "range_without_RPBE": [3.6, 2.9, 2.4]}}}, "in_rev-vdW-DF2": {"apart": {"CH3CH2CH2*": "C to 1 Al", "CH3CH2CH*": "C to 2 Al", "H*": "H to 1 Al"}, "along_the_path": {"before": {"eV_against_the_top_on_the_structures_mesh": -1.66, "parting_C1–H3_Å": 1.11, "bonded": "C to 1 Al"}, "top": {"eV_against_the_top_on_the_structures_mesh": 0.0, "parting_C1–H3_Å": 1.91, "bonded": "C to 1 Al and 1 Cu; H to 1 Al and 1 Cu"}, "after": {"eV_against_the_top_on_the_structures_mesh": -0.06, "parting_C1–H3_Å": 2.4, "bonded": "C to 1 Al and 1 Cu; H to 1 Al and 1 Cu"}}, "at_the_top": {"bonds_to_the_slab_Å": {"C1–Al(s)": [1.96], "C1–Cu(s)": [2.22], "H3–Cu(s)": [1.6], "H3–Al(s)": [1.9]}, "own_bonds_Å": {"C1–C4": 1.51, "C4–C7": 1.53}, "bader_charge_e": -1.16, "bader_charges_e": {"C1": -0.79, "C4": 0.06, "C7": 0.03}, "work_function_eV": {"clean": 4.09, "with_it": 4.0}, "d_band_centre_of_the_bonded_atoms_when_clean_eV": -3.45, "largest_move_of_a_slab_atom_Å": 0.2, "wavenumbers_cm-1": "579i 51 64 128 170 221 271 403 503 542 772 883 900 989 1020 1070 1187 1242 1285 1351 1407 1415 1438 1447 2871 2904 2933 2935 3000 3002", "structure_Å": "C1 0.00 0.00 1.77; H2 0.95 0.45 2.11; H3 1.39 -1.21 1.27; C4 -0.82 -0.53 2.92; H5 -1.76 -0.97 2.56; H6 -0.28 -1.34 3.45; C7 -1.15 0.58 3.93; H8 -1.75 1.37 3.45; H9 -0.23 1.05 4.32; H10 -1.71 0.19 4.79; Cu(s) 0.29 -1.48 0.14; Al(s) -0.77 0.85 0.18; Al(s) 2.77 -1.33 -0.02"}}, "run_times": ["a search for a fragment's poses with the learned potential PET-MAD (125 atoms): 538 s on 16 vCPUs (AMD EPYC).", "a search for a step's saddles with the learned potential PET-MAD (125 atoms): 1,924 s on 16 vCPUs (Intel Xeon).", "rev-vdW-DF2 search for a saddle and its ends in our DFT code, with the learned potential PET-MAD choosing the steps, 2 runs (125 atoms): 2,261 to 2,875 s each on 16 vCPUs (Intel Xeon).", "rev-vdW-DF2 relaxation of a slab in our DFT code (115 atoms): 109 s on 16 vCPUs (Intel Xeon).", "rev-vdW-DF2 single point on a slab in our DFT code, with a search for lower electronic states, 3 runs (115 to 125 atoms): 36 to 1,038 s each on 16 vCPUs (AMD EPYC, Intel Xeon).", "r²SCAN+rVV10 single point on a slab in our DFT code, with a search for lower electronic states, 2 runs (115 to 125 atoms): 228 to 287 s each on 16 vCPUs (AMD EPYC).", "optB88-vdW single point on a slab in our DFT code, with a search for lower electronic states, 2 runs (115 to 125 atoms): 135 to 153 s each on 16 vCPUs (Intel Xeon).", "RPBE single point on a slab in our DFT code, with a search for lower electronic states, 2 runs (115 to 125 atoms): 85 to 92 s each on 16 vCPUs (AMD EPYC, Intel Xeon).", "searches for saddles and their ends with a learned potential, and not DFT (125 atoms): 16 s on one shared H100.", "rev-vdW-DF2 force constants of an adsorbate by finite differences in our DFT code, 2 runs (125 atoms): 1,269 to 1,365 s each on 16 vCPUs (Intel Xeon)."]}